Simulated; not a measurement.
{"formula": "VPd9Ag2", "space_group": "P4/mmm", "property": "magnetic ground state among collinear orders", "method": {"name": "r²SCAN", "program": "dft", "known_error": "On metals of V to Ni other than oxides and halides in our tests, it told rightly whether a magnet has a net moment or is an antiferromagnet in 82 of 96, made strong magnets' net moments 14% too large on average, and gave moments to 13 of 22 that have no magnetic order. Its competing phases and elements may have used any of our builds. Put on one zero, their energies agreed within 0.13 meV per atom in nine of ten, but about one magnetic run in fifty ended in another state."}, "notes": ["The moments are spins alone, and a site's is that within a sphere whose radius is about 0.4 of its atom's shortest bond.", "Plain r²SCAN's moments in the antiferromagnetic metals that we tested were about right where the measured ones are large, but 1 to 2 μB too high where those are about 2 μB or less. Plain r²SCAN also gives moments, small or large, to many metals that have no magnetic order."], "caution": "Some of these results are doubtful; see the notes after them.", "values": {"magnetic_order": "antiferromagnetic", "kind_of_order_is_decided_in_this_method": true, "net_moment_μB_per_formula_unit": 0.0, "site_moments_μB": {"V": [1.58, -1.58]}, "list_of_orders": [{"order": "the ground state's order (spins opposed in all of the V–V pairs at 3.92 Å and none at 11.81 Å)", "energy_meV_per_magnetic_atom": -45}, {"order": "spins opposed in all of the V–V pairs at 3.92 Å and all at 11.81 Å", "energy_meV_per_magnetic_atom": -29}, {"order": "spins opposed in none of the V–V pairs at 3.92 Å and all at 11.81 Å", "energy_meV_per_magnetic_atom": -4.6}, {"order": "parallel spins", "energy_meV_per_magnetic_atom": 0}]}, "structure": {"cell": {"a": 3.922, "c": 11.814}, "sites": [["V", "1a", 0, 0, 0], ["Pd", "1c", 0.5, 0.5, 0], ["Pd", "2e", 0, 0.5, 0.5], ["Pd", "2h", 0.5, 0.5, 0.3282], ["Pd", "4i", 0, 0.5, 0.1577], ["Ag", "2g", 0, 0, 0.3313]], "relaxed_in": "r²SCAN", "starting_structure": "a calculated one from the Alexandria database"}, "ground_state": {"method": "r²SCAN", "program": "dft", "energy_above_hull_meV_per_atom": 26}, "notes_on_the_results": {"notes": ["By their coarse meshes of k-points, the list's energies can be several meV off.", "Spins are opposed in all of the V–V pairs at 3.92 Å and in none at 5.55 Å. The spins form alternating (110) layers, 2.8 Å apart.", "This is the lowest state found from seven collinear starts. The list's distances and energies, per V, are from rougher runs with fewer k-points, on the structure relaxed from parallel spins. With the full k-points, and relaxed only where that promised a gain, this state lies 38 meV per V below parallel spins. Relaxing this order promised next to no gain, so its structure is the one to which the parallel start relaxed. The list leaves out further states, from +17.7 up."]}}